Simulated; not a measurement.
{"what": "Modifying a surface, as before an etch: OH replaced by F, on a rearranged form of amorphous Al₂O₃ with OH", "coverage": "1 exchange in the cell, which is 0.9 per nm²", "series": "The coverage changes, through 1, 2, 4 and 6 in the cell.", "method": "Plane-wave PAW DFT in our DFT code, with a smooth cutoff centred on 570 eV, a Γ-centred 2×2 mesh, a dipole correction, and Gaussian smearing of 0.02 eV, extrapolated to zero. Slabs and gases were relaxed in r²SCAN+rVV10. RPBE, rev-vdW-DF2 and HSE06 are single points on the r²SCAN+rVV10 structures and lattice, and of those only rev-vdW-DF2 has dispersion. The cell keeps the untreated lattice, so a modified layer can be strained. Energies have no zero-point, thermal or spin–orbit terms, and none is a barrier. Each slab's energy had a search for lower electronic states, spin-polarised ones included (a lighter one in HSE06). Each gas is the lowest of a few shapes, in each functional's own lowest spin, which needn't be the measured ground state.", "starting_surface": "Al₃₆H₁₄O₆₁, over 110.9 Å². The slab was cut from a glass that the learned potential PET-MAD-S 1.6 quenched from the melt, and that r²SCAN+rVV10 relaxed to zero stress. Its lower part is held, and carries three split water molecules. That potential placed the water, and annealed the slab, and r²SCAN+rVV10 then chose among several forms. This is one patch of 1.1 nm² of one glass, whose sites differ from each other and from other patches'. All that, and any count in its name, describes the surface as it was first made. A further search with nothing added, on learned potentials and then in DFT, found a rearranged form, which is the start here. Its energy against the first, in eV a cell, is -0.96 in r²SCAN+rVV10, -0.97 in RPBE and -1.06 in rev-vdW-DF2. Back bonds broken: 7 Al–O. New ones: 8 Al–O. It has 2 fewer OH and 1 more H₂O. Some H has gone into the slab, down to 3.5 Å under the first form's top cation. Atoms other than H, N, O, S and halogens that lie over 1.2 Å from the first places that they best match: 1 Al (up to 1.3 Å). A real surface needn't have this form.", "search": "Basin hopping with short anneals, on the learned potentials PET-MAD-XS and PET-MAD-S (1.6), which have no spin, tried 4,482 structures, with the added atoms on the surface, in its bonds and beneath it. The lowest from a search that began on the surface as it was first made was a start and a candidate too. The lowest structures with other added elements were also tried here, first on a learned potential. The structure shown was missed by this coverage's own search, and taken from another calculation of the same atoms. The surface's own atoms could move, but none was added or lost beyond the exchange, which fixes only the net composition. A structure didn't count if a molecule had come off (but for a hydride that hydrogen bonds hold), if two like added atoms had bonded, if one lay among the held atoms, or if it stood over 6 Å above the starting top. DFT calculated 18 of them and relaxed 16, with PET-MAD-S choosing the optimiser's steps. The lowest in this cell needn't be the real surface's form, nor one that it can reach.", "known_errors": "This surface's values haven't been checked against measurements. On elemental metals, r²SCAN+rVV10 overbound 14 measured adatoms by a mean 12% of their bonds (0.41 eV), and RPBE erred by 5%. Against nine measured enthalpies of reactions among main-group gases, the bare electronic energies were off by a mean 2% (0.16 eV) in r²SCAN+rVV10, 8% in RPBE, 5% in rev-vdW-DF2 and 2% in HSE06. Against four of tungsten's fluorides, which also lack spin–orbit coupling, r²SCAN+rVV10 overbound by a mean 7% (0.9 eV). Removal energies haven't been checked against measurements, and aren't etch rates. They can jump by several eV between coverages, with how well the hole heals. Of about 1,600 whose remaining atoms another calculation also reached, a fifth were over 10% lower with the rest in its lowest known form. RPBE's removal energies can be far below the others'. In one test each on Si, TiN and HfO₂, relaxing the slabs in RPBE at its own volume raised them by 1, 5 and 19% (up to 0.65 eV), which closed under a fifth of that difference. A second search, twice as hard and from another seed, ended over 0.05 eV a cell above or below the first in 3 of 78 plain overlayers, and in 33 of 76 rebuilt layers. Those 33 differed by a median 3% of the mean reaction energy (0.04 eV), and four by over 10%. On the same structures and one k-point, VASP differed from our DFT code by a mean 0.7% in both 173 reaction energies (0.01 eV) and 100 removal energies (0.03 eV). Lower structures can still have been missed. A rebuilt layer's shift of levels depends on the structure that its search ended in, which all the methods share. In 76 such layers a second search moved it by a mean 22% (0.24 eV) in r²SCAN+rVV10, and by up to 2 eV, with a change of sign. It moved 78 plain overlayers' shifts by a mean 4%, and seven of those by 0.05 to 0.5 eV.", "lowest_structure_in_r²SCAN+rVV10": "Back bonds broken in the cell, besides those of the atoms that were exchanged: 1. Added atoms that lie beneath a neighbour: 0. The starting surface had 1 H₂O more.", "reaction_energies_eV (negative is downhill)": [{"reaction": "OH(surface) + HF(g) → F(surface) + H₂O(g)", "methods_on_its_sign": "they agree"}, {"reaction": "OH(surface) + 1/2 F₂(g) → F(surface) + 1/2 O₂(g) + 1/2 H₂(g)", "methods_on_its_sign": "they agree"}], "the_modified_layer": {"about": "All in r²SCAN+rVV10, as means over each group. For the surface's own atoms, two numbers are the values before and after the modification. Bonds are judged by distance. A back bond joins two of the starting surface's atoms, other than H and terminal groups, and counts as broken once it's 25% longer or another atom has gone into it. ICOHP (more negative for a stronger covalent bond, and not a bond energy) and the bond order ICOBI come from our DFT code's own, still provisional projection, and compare only between bonds of the same elements. Bader's charges are left out where their basins are in doubt. Löwdin's depend on the projection, and show only trends.", "added_atoms": [{"atoms": "1 F, bonded to 1 Al", "height_over_those_Å": 1.28, "Bader_charge_e": -0.89, "Löwdin_charge_e": -0.54, "F–Al": {"length_Å": 1.654, "ICOHP_eV": -7.64, "ICOBI": 0.64}}], "lowest_and_highest_added_atom_over_the_starting_top_Å": [-0.25, -0.25], "mean_distance_to_the_nearest_like_added_atom_Å": {"F": 10.36}, "the_surface's_atoms": [{"atoms": "1 Al, bonded to 1 F of the added atoms", "rise_Å": 0.81, "Bader_charge_e": [2.57, 2.59], "change_of_Löwdin_charge_e": 0.11, "back_bonds_an_atom": {"before": 3.0, "kept": 2.0, "broken": 1.0}, "kept_back_bonds": {"to": "O", "length_Å": [1.834, 1.804], "ICOHP_eV": [-5.53, -5.54], "ICOBI": [0.527, 0.523]}}], "broken_back_bonds_in_the_cell": 1}, "levels_eV": {"about": "The edges are the highest filled and lowest empty levels on the mesh, from the vacuum over the top face. The whole slab's are often states of its untreated back, so the upper half's take only levels with a third or more of their weight above about the starting slab's middle, and can jump by 1 eV or more as a level crosses that share. They are a thin slab's, which may be surface states, and aren't the bulk's ionisation energy or electron affinity.", "edges": {"r²SCAN+rVV10": {"before": {"whole_slab": [-5.89, -1.68], "upper_half": [-5.89, -1.68]}, "after": {"whole_slab": [-6.49, -2.21], "upper_half": [-6.49, -2.21]}}, "HSE06": {"before": {"whole_slab": [-6.72, -1.47], "upper_half": [-6.72, -1.47]}, "after": {"whole_slab": [-7.33, -1.99], "upper_half": [-7.33, -1.99]}}}, "rise_of_the_vacuum_level_over_the_held_atoms'_potential": {"RPBE": 0.63, "rev-vdW-DF2": 0.62, "HSE06": 0.66}}, "other_structures": {"others_that_r²SCAN+rVV10_relaxed_to_within_0.01_to_0.2_eV_a_cell": 3, "some_with_other_sites_or_bonds (which needn't be the next lowest)": [{"r²SCAN+rVV10_energy_above_this_one_eV_a_cell": 0.08, "added_atoms": "1 F bonded to 1 Al. Broken bonds of the surface's own: 0."}, {"r²SCAN+rVV10_energy_above_this_one_eV_a_cell": 0.2, "added_atoms": "1 F bonded to 1 Al. Broken bonds of the surface's own: 2. New ones: 1."}]}, "structure": {"about": "Relaxed in r²SCAN+rVV10, in Cartesian Å, and without its 74 deepest atoms.", "cell": [[10.363, 0.0, 0.0], [-0.074, 10.699, 0.0], [0.0, 0.0, 31.0]], "added": ["F 6.03 10.61 13.43"], "others": ["H 10.34 2.23 13.86", "O 9.70 1.86 13.25", "H 9.18 10.58 13.01", "H 9.20 4.96 12.73", "O 8.48 4.44 12.34", "O 8.67 10.11 12.33", "H 8.64 7.72 12.29", "Al 7.14 0.09 12.15", "Al 8.82 2.70 12.04", "O 8.85 6.89 11.84", "O 7.29 1.84 11.79", "Al 7.60 5.64 11.15", "O 3.48 9.71 11.10", "O 6.22 4.46 11.06", "H 9.57 10.49 11.05", "O 0.89 8.21 11.03", "H 0.58 9.14 10.98", "O 3.40 6.70 10.85", "O 6.33 6.92 10.82", "O 6.30 9.94 10.75", "O 0.64 5.56 10.70", "O 3.62 4.23 10.68", "O 4.68 1.74 10.67", "Al 2.69 8.29 10.65", "Al 6.18 2.74 10.64", "O 9.65 2.78 10.50", "Al 4.69 10.69 10.42", "Al 4.96 5.66 10.41", "Al 9.90 7.09 10.29", "Al 2.33 5.33 10.28", "O 10.05 10.67 10.18", "Al 6.81 8.36 9.95", "Al 3.23 2.66 9.80", "O 8.57 8.47 9.71", "Al 10.20 4.31 9.69"]}, "run_times": ["r²SCAN+rVV10 relaxation of the starting surface in our DFT code, with other functionals' single points, 2 runs (111 atoms): 386 to 789 s each on 16 vCPUs (AMD EPYC, Intel Xeon).", "r²SCAN+rVV10 relaxations of a gas in our DFT code, with other functionals' single points, 5 runs (2 to 3 atoms): 29 to 1,851 s each on 8 vCPUs (AMD EPYC).", "r²SCAN+rVV10 relaxations with the treatment undone, in our DFT code (111 atoms): 405 s on 16 vCPUs (Intel Xeon 6975P-C).", "HSE06 single points in our DFT code, from r²SCAN+rVV10's states (111 atoms): 566 s on 32 vCPUs (Intel Xeon).", "basin hopping on the learned potentials PET-MAD-XS and PET-MAD-S (1.6), 2 runs (110 atoms): 1,569 to 1,879 s each on 16 vCPUs (AMD EPYC).", "r²SCAN+rVV10 relaxations of a coverage's candidates in our DFT code, with other functionals' single points, 2 runs (110 atoms): 460 to 1,677 s each on 16 vCPUs (AMD EPYC, Intel Xeon 6975P-C).", "relaxations with a learned potential, and not DFT (110 atoms): 3 s on one shared H100.", "a look for atoms to remove, on the learned potential PET-MAD-S (1.6): 1 s on 16 vCPUs (Intel Xeon Platinum 8488C).", "HSE06 single points in our DFT code, from r²SCAN+rVV10's states (110 atoms): 45 s on one H100."]}